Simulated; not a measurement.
{"formula": "ThAl2", "space_group": "P6/mmm", "property": "relaxed structure and formation energy", "method": {"name": "r²SCAN", "program": "our DFT code", "known_error": "On alloys and other crystals with few anions or none in our tests, it missed measured formation enthalpies by 0.05 eV per atom and volumes by 1.5% on average. Its competing phases and elements may have used one too. Put on one zero, their energies agreed within 0.13 meV per atom in nine of ten, but about one magnetic run in fifty ended in another state."}, "notes": ["The values with spin–orbit coupling rest on a further run, with no atom moved. All the others leave it out. In our tests on ThN and ThTe, the coupling raised the formation energy by 0.01 eV per atom in our DFT code, but by 0.06 and 0.03 in VASP.", "The hull is built from a list of measured and predicted phases of these elements, in the same method. Most of those were relaxed by a learned potential and then loosely by DFT, which in a few left the potential's cell as it was.", "In our tests the cohesive energies of Th to Cm missed by up to 1 eV per atom.", "The states at the Fermi level are averaged over about 0.1 eV.", "The formation energy is relative to fcc Th and fcc Al.", "Thorium has no stable isotope, so this crystal is radioactive."], "caution": "Some of these results are doubtful; see the notes after them.", "values": {"formation_energy_eV_per_atom": -0.501, "energy_above_hull_meV_per_atom": 0, "cohesive_energy_eV_per_atom": 4.88, "band_gap_eV": 0.0, "states_at_fermi_level_per_eV_per_atom": 0.15, "unenhanced_sommerfeld_coefficient_mJ_per_K2_per_mol_of_atoms": 0.36, "density_g_per_cm3": 6.75, "volume_Å3_per_atom": 23.45, "magnetic_order": "none", "formation_energy_with_spin_orbit_eV_per_atom": -0.513, "band_gap_with_spin_orbit_eV": 0.0, "states_at_fermi_level_with_spin_orbit_per_eV_per_atom": 0.13, "dimensions_of_bonding": 3, "is_polar": false, "nearest_neighbours_Å": {"Al–Al": 2.54, "Th–Al": 3.29}, "neighbours": {"Th": "12 Al at 3.29 Å", "Al": "3 Al at 2.54 Å and 6 Th at 3.29 Å"}, "lowest_mixture_of_other_formulas": [{"formula": "Th3Al5", "space_group": "Cmcm", "share_of_atoms": 0.667, "formation_energy_eV_per_atom": -0.449, "structure_is_by_analogy": true}, {"formula": "ThAl3", "space_group": "P6_3/mmc", "share_of_atoms": 0.333, "formation_energy_eV_per_atom": -0.429, "structure_is_from": "the Materials Project"}], "energy_above_that_mixture_meV_per_atom": -58}, "measured": ["Measured at an unlisted temperature: a = 4.388 Å and c = 4.162 Å (Brown, Acta Crystallographica 14, 860, 1961; COD 2310353). The relaxed volume is 1.3% larger.", "The measured enthalpy of formation is −0.485 ± 0.022 eV per atom, by direct synthesis calorimetry, taken here to be of the form with space group P6/mmm (Wang et al., Journal of Alloys and Compounds, 2000).", "A measured enthalpy of formation is usually for about 298 K, and from the elements in their standard states. It includes zero-point motion and the heat that the compound and its elements take up from 0 K, which a calculated formation energy leaves out.", "Measured: density 6.85 g/cm³ (AlB2 type, powder, X-ray density).", "Measured: density 6.822 g/cm³ (X-ray density).", "Measured: formation enthalpy -140 kJ/mol, or -0.485 eV/atom (298 K, direct synthesis calorimetry).", "Measured: formation enthalpy -140 kJ/mol (298 K, direct synthesis calorimetry).", "Measured: volume 23.13 Å³/atom (diffraction)."], "structure": {"cell": {"a": 4.403, "c": 4.189}, "sites": [["Th", "1a", 0, 0, 0], ["Al", "2d", "1/3", "2/3", 0.5]], "relaxed_in": "r²SCAN", "before_relaxation": {"source": "a measured one from the Crystallography Open Database", "space_group": "P6/mmm", "cell": {"a": 4.388, "c": 4.162}, "sites": [["Th", "1a", 0, 0, 0], ["Al", "2d", "1/3", "2/3", 0.5]]}}, "notes_on_the_results": {"notes": ["DFT reaches this structure both by itself and after a learned potential has taken the relaxation's first steps. No distortion of lower symmetry was looked for, except any that an order of spins or orbitals brings, so the crystal may be unstable against one.", "Another structure of this formula, one built by analogy with a form of ThGa₂, in space group I4_1/amd, lies 1 meV per atom above the crystal, which counts as a tie, and has nearly the same volume.", "No lower state came from starting with parallel spins.", "Its electrons could fill whole bands, but these overlap the next by at least 0.88 eV."]}, "run_times": {"relaxation_and_ground_state": ["Our DFT code, r²SCAN single point, 5 runs (3 atoms): from 4 s (576 k-points, light settings) to 7 s (576 k-points, spin-polarised, light settings) on 4 vCPUs (AMD EPYC), summing to 29 s.", "Our DFT code, r²SCAN relaxation, 3 runs (3 atoms): from 6 s (252 k-points, 4 steps) to 8 s (640 k-points, 7 steps) on 4 vCPUs (AMD EPYC), summing to 21 s.", "Our DFT code, r²SCAN relaxation (3 atoms, 3,600 k-points, 5 steps): 6 s on 16 vCPUs (AMD EPYC).", "Our DFT code, r²SCAN single point with band energies (3 atoms, 810 k-points, bands at 255 k-points): 6 s on 4 vCPUs (AMD EPYC).", "Our DFT code, r²SCAN single point with density of states (3 atoms, 2,366 k-points): 7 s on 4 vCPUs (AMD EPYC).", "Our DFT code, r²SCAN+SOC single point with density of states (3 atoms, 2,366 k-points): 8 s on 16 vCPUs (AMD EPYC).", "Together these used 7.9 vCPU-minutes."]}}